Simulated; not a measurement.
{"formula": "VCr3Al2", "space_group": "P4mm", "property": "relaxed structure and formation energy", "method": {"name": "r²SCAN", "program": "dft", "known_error": "On magnetic metals in our tests, it missed measured formation enthalpies by 0.08 eV per atom and volumes by 2% on average. Its competing phases and elements may have used any of our builds. Put on one zero, their energies agreed within 0.13 meV per atom in nine of ten, but about one magnetic run in fifty ended in another state."}, "notes": ["A learned potential took the relaxation's first steps, and DFT finished it. No distortion of lower symmetry was looked for, except any that an order of spins or orbitals brings, so the crystal may be unstable against one.", "In our tests the cohesive energies of 22 transition metals missed by 0.4 eV per atom on average, and a compound carries its elements' errors in proportion.", "The states at the Fermi level are averaged over about 0.1 eV.", "A label such as Cr1 counts that element's sites, in the structure's order.", "The formation energy is relative to bcc V, antiferromagnetic bcc Cr and fcc Al.", "Our list of phases has no other structure of this formula, so none was compared.", "r²SCAN puts the magnetic metals Cr, Fe and Co too low in energy beside many of their compounds, so one that has been made can seem unstable, most of all where that element is among its competing phases. In our tests, the formation energies of CoSb, Co₂P, Zr₂Co, HfCo₂, FeGe, FeSi and Cr₃Si lay about 0.1 to 0.2 eV per atom above measured ones, but those of Pt's alloys with Cr or Fe (CrPt₃, FePt, FePt₃ and Fe₃Pt) lay about as far below.", "r²SCAN can give a metal moments that are too large, or that the real one lacks, and can choose the wrong order."], "values": {"formation_energy_eV_per_atom": -0.17, "energy_above_hull_meV_per_atom": 36, "cohesive_energy_eV_per_atom": 3.89, "band_gap_eV": 0.0, "states_at_fermi_level_per_eV_per_atom": 0.46, "unenhanced_sommerfeld_coefficient_mJ_per_K2_per_mol_of_atoms": 1.09, "density_g_per_cm3": 5.29, "volume_Å3_per_atom": 13.65, "magnetic_order": "ferrimagnetic", "kind_of_order_is_decided_in_this_method": true, "net_moment_μB_per_formula_unit": 0.39, "dimensions_of_bonding": 3, "is_polar": true, "nearest_neighbours_Å": {"V–Cr": 2.48, "Cr–Cr": 2.51, "Cr–Al": 2.64, "V–Al": 2.67}, "neighbours": {"V": "5 Cr (4 at 2.48 and 1 at 3.18 Å), 5 Al (4 at 2.67 and 1 at 2.77 Å) and 4 V at 3.05 Å", "Cr1": "8 Cr (4 at 2.51 and 4 at 3.05 Å), 5 Al (4 at 2.68 and 1 at 2.88 Å) and 1 V at 3.18 Å", "Cr2": "9 Cr (4 at 2.51, 4 at 3.05 and 1 at 3.13 Å) and 5 Al (4 at 2.68 and 1 at 2.87 Å)", "Cr3": "4 V at 2.48 Å, 5 Al (4 at 2.64 and 1 at 2.82 Å) and 5 Cr (4 at 3.05 and 1 at 3.13 Å)", "Al1": "9 Cr (4 at 2.64, 4 at 2.68 and 1 at 2.88 Å), 1 V at 2.77 Å and 4 Al at 3.05 Å", "Al2": "4 V at 2.67 Å, 6 Cr (4 at 2.68, 1 at 2.82 and 1 at 2.87 Å) and 4 Al at 3.05 Å"}, "lowest_mixture_of_other_formulas": [{"formula": "Cr4Al", "space_group": "I4/m", "share_of_atoms": 0.556, "formation_energy_eV_per_atom": -0.113, "structure_is_from": "Alexandria"}, {"formula": "VAl", "space_group": "P2_1/m", "share_of_atoms": 0.333, "formation_energy_eV_per_atom": -0.351, "structure_is_from": "OQMD"}, {"formula": "CrAl", "space_group": "Pm-3m", "share_of_atoms": 0.111, "formation_energy_eV_per_atom": -0.232, "structure_is_by_analogy": true}], "energy_above_that_mixture_meV_per_atom": 36}, "structure": {"cell": {"a": 3.047, "c": 8.826}, "sites": [["V", "1a", 0, 0, 0], ["Cr", "1a", 0, 0, 0.3601], ["Cr", "1b", 0.5, 0.5, 0.5052], ["Cr", "1b", 0.5, 0.5, 0.8598], ["Al", "1a", 0, 0, 0.6863], ["Al", "1b", 0.5, 0.5, 0.1796]], "relaxed_in": "r²SCAN", "before_relaxation": {"source": "a guess, made by putting other elements into another crystal's structure, and relaxing or resizing it with learned potentials", "space_group": "P4mm", "cell": {"a": 3.065, "c": 8.801}, "sites": [["V", "1a", 0, 0, 0], ["Cr", "1a", 0, 0, 0.3611], ["Cr", "1b", 0.5, 0.5, 0.5086], ["Cr", "1b", 0.5, 0.5, 0.8632], ["Al", "1a", 0, 0, 0.686], ["Al", "1b", 0.5, 0.5, 0.1818]]}}, "notes_on_the_results": {"notes": ["The hull is built from a list of measured and predicted phases of these elements, in the same method. Most of those were relaxed by a learned potential and then loosely by DFT, which in a few left the potential's cell as it was. Where a further search of such a phase's structure and magnetic order ended lower and lowers the hull, that result counts.", "The relaxed crystal is itself among the listed phases, one built by analogy with a form of Cr₃MnAl₂."]}, "run_times": {"relaxation_and_ground_state": ["The learned potential PET-OMat, first guess at the structure, which DFT may not use (6 atoms): 9 s on 4 vCPUs (AMD EPYC).", "r²SCAN single point, 3 runs (6 atoms, spin-polarised): from 24 s (128 k-points) to 2.2 min (432 k-points, light settings) on 4 vCPUs (AMD EPYC), summing to 4.8 min.", "r²SCAN relaxation, 3 runs (6 atoms, 432 k-points): from 17 s (7 steps) to 32 s (spin-polarised, 8 steps) on 4 vCPUs (AMD EPYC), summing to 76 s.", "r²SCAN relaxation, 4 runs (12 atoms, spin-polarised): from 15 s (288 k-points, 6 steps) to 65 s (280 k-points, 11 steps) on 16 vCPUs (AMD EPYC), summing to 1.9 min.", "r²SCAN single point, 29 runs: from 8 s (6 atoms, 486 k-points, light settings) to 25 s (6 atoms, 1,024 k-points, spin-polarised) on 4 vCPUs (AMD EPYC), summing to 8.6 min.", "r²SCAN single point, 14 runs (12 atoms, spin-polarised): from 9 s (294 k-points, light settings) to 23 s (400 k-points, light settings) on 16 vCPUs (AMD EPYC), summing to 3.7 min.", "r²SCAN relaxation (12 atoms, 264 k-points, spin-polarised, 8 steps): 16 min on 16 vCPUs (AMD EPYC).", "r²SCAN single point with band energies (6 atoms, 1,024 k-points, bands at 247 k-points, spin-polarised): 17 s on 16 vCPUs (AMD EPYC).", "Together these used 6.9 vCPU-hours."]}}